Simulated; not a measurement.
{"formula": "Ba3CeAl2O8", "space_group": "P-3m1", "property": "electric field gradients and quadrupole couplings", "method": {"name": "r²SCAN", "program": "dft", "known_error": "In our tests on 74 crystals, 83 quadrupole couplings of various elements lay typically 10% from the measured ones, and within 25% four times in five, though small ones can be far off."}, "notes": ["The gradients are for atoms at rest. Vzz is the tensor's principal value of largest size. A coupling is the size of eQVzz/h, for the isotope's tabulated quadrupole moment Q (Stone, IAEA, INDC(NDS)-0833, 2021). A site's number counts its element's sites in the structure's order.", "Spin–orbit coupling is left out, which can move the gradients at and beside Ce. In our tests it moved some heavy elements' by next to nothing, and Bi's in Bi₂Se₃ by over half.", "The remaining notes are on the crystal's structure and ground state.", "The gap in r²SCAN is typically 20 to 30% too narrow, by our tests."], "values": {"sites": {"Ba1": {"Vzz_1e21_V_per_m2": -7.43, "asymmetry": 0.0, "isotope": "137Ba", "quadrupole_coupling_size_MHz": 42.4, "highest_NQR_line_MHz": 21.2}, "Ba2": {"Vzz_1e21_V_per_m2": -8.68, "asymmetry": 0.0, "isotope": "137Ba", "quadrupole_coupling_size_MHz": 49.5, "highest_NQR_line_MHz": 24.8}, "Ce": {"Vzz_1e21_V_per_m2": -11.6, "asymmetry": 0.0}, "Al": {"Vzz_1e21_V_per_m2": -2.9, "asymmetry": 0.0, "Vzz_axis": "along c (towards a neighbouring O)", "isotope": "27Al", "quadrupole_coupling_size_MHz": 10.3, "highest_NQR_line_MHz": 3.08}, "O1": {"Vzz_1e21_V_per_m2": -0.56, "asymmetry": 0.0, "isotope": "17O", "quadrupole_coupling_size_MHz": 0.345, "highest_NQR_line_MHz": 0.104}, "O2": {"Vzz_1e21_V_per_m2": 0.72, "asymmetry": 0.1, "isotope": "17O", "quadrupole_coupling_size_MHz": 0.443, "highest_NQR_line_MHz": 0.133}}}, "structure": {"cell": {"a": 5.897, "c": 7.512}, "sites": [["Ba", "1a", 0, 0, 0], ["Ba", "2d", "1/3", "2/3", 0.3224], ["Ce", "1b", 0, 0, 0.5], ["Al", "2d", "1/3", "2/3", 0.7802], ["O", "2d", "1/3", "2/3", 0.0073], ["O", "6i", 0.1735, 0.8265, 0.6824]], "relaxed_in": "r²SCAN", "starting_structure": "a calculated one from the Alexandria database"}, "ground_state": {"method": "r²SCAN", "program": "dft", "energy_above_hull_meV_per_atom": 55, "magnetic_order": "none"}, "notes_on_the_results": {"notes": ["By Löwdin's projections, Al's p orbital along the axis of Vzz holds 0.45 electrons, and the two across it 0.44 each on average. These counts move charge from anions to cations, so they compare only between sites with like neighbours, and to about 0.03 electron. In our tests an imbalance of under 0.2 electron followed the gradient poorly."]}, "run_times": {"this_property": ["r²SCAN single point with electric field gradients (14 atoms, 240 k-points): 8 s on 4 vCPUs (AMD EPYC).", "r²SCAN single point (14 atoms, 240 k-points): 9 s on 4 vCPUs (AMD EPYC).", "Together these used 68 vCPU-seconds."]}}